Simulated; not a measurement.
{"formula": "CaV4O6", "space_group": "Cmcm", "property": "relaxed structure and formation energy", "method": {"name": "r²SCAN", "program": "dft", "known_error": "On oxides and halides in our tests, it missed measured formation enthalpies by 0.07 eV per atom and volumes by 1% on average. Its competing phases and elements may have used any of our builds. Put on one zero, their energies agreed within 0.13 meV per atom in nine of ten, but about one magnetic run in fifty ended in another state."}, "notes": ["A learned potential took the relaxation's first steps, and DFT finished it. No distortion of lower symmetry was looked for, except any that an order of spins or orbitals brings, so the crystal may be unstable against one.", "The hull is built from a list of measured and predicted phases of these elements, in the same method. Most of those were relaxed by a learned potential and then loosely by DFT, which in a few left the potential's cell as it was.", "In our tests the cohesive energies of 22 transition metals missed by 0.4 eV per atom on average, and a compound carries its elements' errors in proportion.", "A label such as V1 counts that element's sites, in the structure's order.", "The formation energy is relative to fcc Ca, bcc V and O₂ molecules.", "Its gap is called direct or indirect in the zone of the magnetic cell, which is twice as large as the crystal's primitive cell and folds its bands.", "r²SCAN can choose the wrong magnetic order, or give one to a crystal that really has none."], "caution": "Some of these results are doubtful; see the notes after them.", "structure": {"cell": {"a": 3.03, "b": 9.818, "c": 15.266}, "sites": [["Ca", "4c", 0, 0.1572, 0.25], ["V", "8f", 0, 0.0929, 0.6338], ["V", "8f", 0, 0.358, 0.5422], ["O", "4a", 0, 0, 0], ["O", "4c", 0, 0.8333, 0.25], ["O", "8f", 0, 0.2733, 0.0834], ["O", "8f", 0, 0.4562, 0.6551]], "relaxed_in": "r²SCAN", "before_relaxation": {"source": "a calculated one from the Materials Project", "space_group": "Cmcm", "cell": {"a": 3.111, "b": 10.057, "c": 15.437}, "sites": [["Ca", "4c", 0, 0.1509, 0.25], ["V", "8f", 0, 0.0976, 0.634], ["V", "8f", 0, 0.3614, 0.5426], ["O", "4a", 0, 0, 0], ["O", "4c", 0, 0.8218, 0.25], ["O", "8f", 0, 0.2763, 0.0884], ["O", "8f", 0, 0.47, 0.6587]]}}, "values": {"formation_energy_eV_per_atom": -2.647, "energy_above_hull_meV_per_atom": 4, "cohesive_energy_eV_per_atom": 6.08, "band_gap_eV": 0.07, "gap_is_direct": false, "least_direct_gap_eV": 0.13, "density_g_per_cm3": 4.97, "volume_Å3_per_atom": 10.32, "magnetic_order": "antiferromagnetic", "kind_of_order_is_decided_in_this_method": true, "net_moment_μB_per_formula_unit": 0.0, "dimensions_of_bonding": 3, "is_polar": false, "nearest_neighbours_Å": {"V–O": 1.92, "Ca–O": 2.3}, "neighbours": {"Ca": "8 O (2 at 2.30, 4 at 2.37 and 2 at 2.79 Å) [1 more O at 3.18 Å]", "V1 and V2": "6 O at 1.92 to 2.24 Å [VO₆ octahedron, uneven bonds, angles 83 to 96°]", "O1": "6 V (4 at 2.16 and 2 at 2.24 Å)", "O2": "2 V at 1.92 Å (136° apart) and 2 Ca at 2.30 Å", "O3": "5 V (3 at 2.09 and 2 at 2.15 Å) and 1 Ca at 2.79 Å", "O4": "3 V (1 at 1.97 and 2 at 2.05 Å) and 2 Ca at 2.37 Å"}, "shortest_distances_of_other_pairs_Å": {"V–V": 2.91, "Ca–V": 3.03, "Ca–Ca": 3.03}, "lowest_mixture_of_other_formulas": [{"formula": "CaV2O4", "space_group": "Pnma", "share_of_atoms": 0.636, "formation_energy_eV_per_atom": -2.872, "structure_is_from": "the Materials Project"}, {"formula": "V5O6", "space_group": "C2/m", "share_of_atoms": 0.296, "formation_energy_eV_per_atom": -2.462, "structure_is_from": "our own calculations"}, {"formula": "V7O3", "space_group": "C2/m", "share_of_atoms": 0.067, "formation_energy_eV_per_atom": -1.389, "structure_is_from": "the Materials Project"}], "energy_above_that_mixture_meV_per_atom": 4}, "notes_on_the_results": {"notes": ["Through its 8 O, Ca shares faces with 2 Ca, edges with 10 V, and corners with 6 V. Through its 6 O, V1 shares edges with 3 Ca and 7 V, and corners with 2 Ca and 4 V (V–O–V 136 to 180°). Through its 6 O, V2 shares edges with 2 Ca and 10 V, and corners with 1 Ca and 4 V (V–O–V 177 to 180°).", "No other structure of this formula was found to lie lower.", "In its magnetic order, a distortion strains the crystal by up to 0.8% and shifts atoms by up to 0.05 Å, which is averaged out in the structure that is given. Before that averaging, V2 has 6 O at 1.97 to 2.17 Å; V1 has 6 O at 1.92 to 2.24 Å.", "Without a U, the gap in r²SCAN of a compound with moments on an open d shell can be several times too narrow."]}, "run_times": {"relaxation_and_ground_state": ["The learned potential PET-OMat, first guess at the structure, which DFT may not use (22 atoms): 7 s on 4 vCPUs (Intel Xeon).", "r²SCAN single point (22 atoms, 48 k-points, spin-polarised): 33 s on 4 vCPUs (Intel Xeon 6975P-C).", "r²SCAN single point (22 atoms, 480 k-points, spin-polarised): 4 s on one H100 GPU.", "r²SCAN relaxation (22 atoms, 160 k-points, spin-polarised, 8 steps): 69 s on 4 vCPUs (AMD EPYC 9R45).", "r²SCAN relaxation (44 atoms, 84 k-points, spin-polarised, 13 steps): 4.0 min on 16 vCPUs (Intel Xeon).", "r²SCAN single point, 77 runs: from 7 s (22 atoms, 225 k-points, light settings) to 87 s (44 atoms, 216 k-points, spin-polarised) on 16 vCPUs (AMD EPYC), summing to 38 min.", "r²SCAN relaxation, 9 runs (spin-polarised): from 59 s (44 atoms, 80 k-points, 7 steps) to 1.8 min (44 atoms, 84 k-points, 8 steps) on 16 vCPUs (AMD EPYC), summing to 12 min.", "r²SCAN single point (44 atoms, 80 k-points, spin-polarised, light settings): 44 s on 16 vCPUs (AMD EPYC).", "r²SCAN single point with band energies, 2 runs (44 atoms, 84 k-points, spin-polarised): 24 s (bands at 20 k-points) and 1.8 min (bands at 127 k-points) on 16 vCPUs (AMD EPYC).", "Together these used 15 vCPU-hours and 4 s of an H100."]}}